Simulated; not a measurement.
{"formula": "Pd2CrSe6", "space_group": "C2/m", "property": "orbital make-up of the electronic states", "method": {"name": "r²SCAN+rVV10, with Löwdin's projections of the states", "program": "our DFT code", "known_error": "In our tests on 61 crystals, our DFT code and VASP agreed within 0.05 eV on a centre and 1 point on a share nine times in ten, but another choice of orbitals often changes a share by 10 to 60% of itself, and typically moves a centre by 0.1 eV, or by 0.3 for an early metal's d and 0.7 for a metal's p."}, "notes": ["Our DFT code projects the states on free atoms' orbitals, made orthogonal by Löwdin's method, and our own script averages over energy, so counts and shares are approximate.", "A shell's centre is the mean energy of the middle 80% of its filled states, over all its element's atoms, and its marks are the means around their 10% and 90% points. Its count includes its share of the bonds, so a formally empty shell has one too.", "Energies are from the Fermi level, and states are counted down to −12 eV, or −17 for Cr 3d and Se 4p. A shell may have gaps between its marks, so its centre is a mean and needn't be a level. Weight in a distant band can pull a mark far out, and the centre too.", "Densities of states are of both spins, and are converged to about 5%, except beside narrow peaks and in dips. Those at the Fermi level are averaged over about 0.1 eV, so beside a steep edge they take in its tail.", "The rest of the states lies in shells that aren't named, such as most elements' outer s, or in no orbital, as between the atoms. Most metals' empty p shells aren't projected on, so their neighbours' counts and shares take in part of that weight.", "These states are calculated without spin–orbit coupling, which would split Se 4p.", "The remaining notes are on the crystal's structure and ground state.", "Without a U, r²SCAN+rVV10 can turn an insulating sulfide or selenide with moments into a metal, as r²SCAN did GaV₄S₈ in our tests, though most such metals had no gap in HSE06 either.", "r²SCAN+rVV10 can give a metal moments that are too large, or that the real one lacks, and can choose the wrong order."], "caution": "The crystal's structure or ground state is in some doubt; see the notes after the results.", "structure": {"cell": {"a": 10.995, "b": 3.759, "c": 11.061, "beta": 122.23}, "sites": [["Pd", "4i", 0.3348, 0, 0.6694], ["Cr", "2a", 0, 0, 0], ["Se", "4i", 0.0996, 0, 0.4354], ["Se", "4i", 0.2395, 0, 0.2318], ["Se", "4i", 0.4278, 0, 0.0998]], "relaxed_in": "r²SCAN+rVV10", "starting_structure": "a calculated one from the Alexandria database"}, "values": {"filled_shells": {"Pd 4d": {"electrons_per_atom": 8.7, "centre_eV": -3.88, "lower_mark_eV": -5.4, "upper_mark_eV": -1.9}, "Cr 3d": {"electrons_per_atom": 4.8, "centre_eV": -1.99, "lower_mark_eV": -4.9, "upper_mark_eV": -0.7}, "Se 4p": {"electrons_per_atom": 4.3, "centre_eV": -2.96, "lower_mark_eV": -5.4, "upper_mark_eV": -0.7}}, "states_at_the_fermi_level_per_eV_per_atom": 0.27, "mean_states_per_eV_per_atom_in_ranges_from_the_fermi_level": {"−1.5 to 0 eV": 0.71, "−0.3 to 0 eV": 0.42, "0 to 0.3 eV": 0.19, "0 to 1.5 eV": 0.44}, "shares_at_the_fermi_level_percent": {"Se 4p": 80, "Pd 4d": 8, "Cr 3d": 8, "the rest": 4}, "states_at_the_fermi_level_per_eV_per_atom_of_its_element": {"Pd 4d": 0.099, "Cr 3d": 0.2, "Se 4p": 0.32}}, "ground_state": {"method": "r²SCAN+rVV10", "program": "our DFT code", "energy_above_hull_meV_per_atom": 44, "magnetic_order": "ferromagnetic", "kind_of_order_is_decided_in_this_method": false}, "notes_on_the_results": {"notes": ["Within 1.5 eV of the Fermi level the density of states, per eV and atom and averaged over about 0.1 eV, is highest (0.99) at −1.20 eV. Within 1.5 eV of the Fermi level it is lowest (0.11) at +0.40 eV.", "The remaining notes are on the crystal's structure and ground state.", "The magnetic order is undecided, since the lowest states are too close to rank with confidence."]}, "run_times": {"this_property": ["Our DFT code, r²SCAN+rVV10 single point with density of states (9 atoms, 10×10×10 k-mesh, 19×19×19 k-mesh for the density of states, spin-polarised): 5.3 min on 16 vCPUs (AMD EPYC)."]}}